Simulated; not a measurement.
{"formula": "Y2MgS4", "space_group": "Cmc2_1", "property": "electronic permittivity and Born charges", "method": {"name": "HSE06 perturbation theory, with the ions held, on the structure from r²SCAN", "program": "dft", "known_error": "In our tests of HSE06 on 19 crystals without moments, the electronic permittivity was typically 2% from the measured one, and at worst 35% too low."}, "notes": ["The indices and the reflectance, at normal incidence, hold well below the gap and above the vibrations, and the polarisability is by Clausius and Mossotti's relation. A single permittivity is a mean over directions, and the single index and the reflectance follow from the mean electronic permittivity. The principal indices are listed lowest first, and the birefringence is their spread.", "Tensors have x along a and y in the plane of a and b, and a Born tensor is that of the atom at its site's listed position, with a row for each direction of the field. An element's sites are numbered in the structure's order.", "The structure's stability wasn't tested in HSE06.", "The remaining notes are on the crystal's structure and ground state.", "The gap in r²SCAN is typically 20 to 30% too narrow, by our tests."], "caution": "Some of these results are doubtful; see the notes after them.", "values": {"electronic_permittivity": 5.71, "refractive_index": 2.39, "principal_refractive_indices": [2.367, 2.372, 2.432], "birefringence": 0.065, "reflectance_below_the_gap": 0.168, "electronic_polarisability_Å3_per_formula_unit": 22.1, "electronic_permittivity_tensor": [[5.91, 0, 0], [0, 5.6, 0], [0, 0, 5.62]], "born_charges_e": [{"site": "Y1", "mean": 3.81, "tensor": [[4.43, 0, 0], [0, 3.42, 0.15], [0, -0.15, 3.59]]}, {"site": "Y2", "mean": 3.79, "tensor": [[3.97, 0, 0], [0, 3.57, -0.37], [0, 0.11, 3.82]]}, {"site": "Mg", "mean": 2.45, "tensor": [[2.39, 0, 0], [0, 2.78, 0.15], [0, 0.15, 2.19]]}, {"site": "S1", "mean": -2.51, "tensor": [[-2.87, 0, 0], [0, -2.42, 0.23], [0, 0.36, -2.25]]}, {"site": "S2", "mean": -2.5, "tensor": [[-2.73, 0, 0], [0, -2.33, -0.22], [0, -0.35, -2.43]]}, {"site": "S3", "mean": -2.53, "tensor": [[-2.88, 0, 0], [0, -2.41, 0.53], [0, 0.69, -2.32]]}, {"site": "S4", "mean": -2.51, "tensor": [[-2.3, 0, 0], [0, -2.62, 0.52], [0, 0.51, -2.6]]}]}, "structure": {"cell": {"a": 3.784, "b": 12.481, "c": 12.851}, "sites": [["Y", "4a", 0, 0.1184, 0], ["Y", "4a", 0, 0.3612, 0.2028], ["Mg", "4a", 0, 0.3751, 0.8394], ["S", "4a", 0, 0.013, 0.7903], ["S", "4a", 0, 0.2604, 0.3896], ["S", "4a", 0, 0.2901, 0.6504], ["S", "4a", 0, 0.4633, 0.0177]], "relaxed_in": "r²SCAN", "starting_structure": "a calculated one from the Materials Project"}, "ground_state": {"method": "r²SCAN", "program": "dft", "energy_above_hull_meV_per_atom": 20, "magnetic_order": "none"}, "notes_on_the_results": {"notes": ["Those differ slightly, which adds to the error of any difference between the runs, and can by itself fail a check.", "The field's k-mesh was a little too coarse. So HSE06's response is corrected by two thirds of the change that r²SCAN shows from that mesh to a converged one, since HSE06's electronic permittivity changed by about that share in our tests. Uncorrected, the mean electronic permittivity is 5.63.", "The remaining notes are on the crystal's structure and ground state.", "Another structure of this formula, one from the Materials Project in space group Fd-3m, lies 9 meV per atom below the crystal."]}, "run_times": {"this_property": ["HSE06 single point (14 atoms, 24 k-points): 15 s on 16 vCPUs (Intel Xeon).", "HSE06 DFPT permittivity and Born charges with their ground state (14 atoms, 24 k-points): 14 min on 32 vCPUs (Intel Xeon).", "r²SCAN DFPT permittivity and Born charges with their ground state (14 atoms, 24 k-points): 49 s on 16 vCPUs (Intel Xeon).", "r²SCAN DFPT permittivity and Born charges with their ground state (14 atoms, 80 k-points, further k-points of its own for the field's response): 26 s on 16 vCPUs (Intel Xeon).", "Together these used 8.1 vCPU-hours."]}}